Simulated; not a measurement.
{"fragment": "NiCl2", "formula": "NiCl2", "face": "Ni(111)", "about": "Part of a network of reactions for the thermal atomic layer deposition of Ni on itself. The slab was cut from the crystal at rev-vdW-DF2's lattice (a = 3.497 Å), and is 6.1 Å thick, with its lowest 50% of atoms held. It's a magnet in rev-vdW-DF2, with up to 0.7 μB on an atom, and the learned potentials that proposed its structures take no spin. In rev-vdW-DF2's tests of this slab with Cl, CO and an adatom, a finer k-mesh than the energies' moved an energy of adsorption by up to 0.01 eV (0.8%), a wider cell (where the site was the same) by 0.007 eV (0.4%), and more held layers by 0.01 eV (0.6%), where the percentages are of those energies' mean size. r²SCAN+rVV10 makes the clean slab a stronger magnet than rev-vdW-DF2 does (0.81 μB an atom against 0.65), and can stand apart on it: counted from CH₄ and H₂, it puts a C atom 0.48 eV higher, against at most 0.13 on the pure metals without spin.", "method": "Plane-wave PAW DFT. rev-vdW-DF2 made the structures and vibrations, from starts that learned potentials proposed, and r²SCAN+rVV10, optB88-vdW and RPBE are single points on those structures. optB88-vdW is close kin to rev-vdW-DF2, so their agreement shows little, and RPBE has no dispersion, so it binds large fragments too weakly. A star marks what is adsorbed. Each fragment is alone in its cell on a clean face, where a film that grows is crowded and rough. Energies are electronic, with no zero-point energy unless they say so. The slab is Ni64, with its lowest 32 atoms held, in a cell of 0.85 nm² by 22.5 Å, with a dipole correction. Its k-mesh is 2×2 shifted for structures and 3×3 shifted for energies, which are extrapolated from a Gaussian smearing of 0.2 eV. Each energy had a search for lower electronic states. rev-vdW-DF2's also tested for a magnet, and the other methods have spin only where it found one. Free molecules and solids were relaxed in rev-vdW-DF2 too, in cells and meshes of their own, and each method has one cutoff for them and the slab. Atoms count as bonded within 1.22 times the sum of their covalent radii plus 0.1 Å, and hollows of different stacking aren't told apart. Wavenumbers are with the slab held still, so by the reduced mass the stretch of a bond to one of its atoms is too low, by up to about half where that atom is much the lighter.", "search": "The learned potential PET-MAD relaxed 112 starts, which were made by bringing the free molecule down onto the face, and as that could put its centre on the slab, 48 more that were docked. It then tried 64 changes to the lowest. Another learned potential relaxed 144 more starts. DFT relaxed 6 of the proposed structures.", "known_errors": ["Against 9 binding energies of H, O and small molecules on Ru, Rh and Ir, derived from measurements, the mean absolute error was 0.33 eV (29% of the mean size) in rev-vdW-DF2, 0.49 (43%) in r²SCAN+rVV10, 0.33 (29%) in optB88-vdW and 0.29 (25%) in RPBE. In rev-vdW-DF2, all of them were too strong. RPBE's error is mostly that of NH₃ and two alkanes, which it binds too weakly or not at all. In rev-vdW-DF2, 7 differences between them of over 0.2 eV (0.61 on average) were 25% off, and 100% had the right sign. So rev-vdW-DF2 missed our pass mark (0.2 eV and 25%, with differences under 50% off and 85% right in sign). Trends between faces are barely tested. No measured case had a halogen, a precursor or a large ligand, or was on Mo or a compound.", "In all 26 whole reactions that were checked against tabulated enthalpies (of metal halides, carbonyls and RuO₄), all four methods put the way from the gaseous precursor to the film too far uphill, by a mean 1.6 to 1.9 eV a molecule (47% to 57% of the mean size). Their spread doesn't show this error, and how it's shared among the steps is unknown.", "A random 75 early fragments were searched again, about three times as hard and from another seed. In rev-vdW-DF2 that found a state over 0.1 eV lower (3% of a mean formation energy) in 6 of them, by at most 0.8 eV. The larger ones among them had had about 50 to 65 starts on PET-MAD, where later ones have 112."], "first_starts_that_became_something_else_on_PET-MAD": {"NiCl* + Cl*": 7}, "adsorption_energy_eV": {"reaction": "NiCl2(g) → NiCl2*", "unpaired_electrons_in_the_gas": 2, "rev-vdW-DF2": -3.18, "r²SCAN+rVV10": -3.24, "optB88-vdW": -3.14, "RPBE": -1.83, "range": "1.41 eV, 50% of their mean size (0.10 eV without RPBE)", "signs": "agree"}, "formation_energy_eV": {"reaction": "Ni(solid) + 2 HCl(g) → NiCl2* + H2(g)", "rev-vdW-DF2": -1.75, "r²SCAN+rVV10": -2.16, "optB88-vdW": -1.87, "RPBE": -0.87, "range": "1.29 eV, 78% of their mean size (0.41 eV without RPBE)", "signs": "agree"}, "desorption": {"about": "Whole, by detailed balance with an ideal gas, assuming that every collision sticks with no barrier, on 15 sites a nm². It may react sooner. The adsorbate's atoms vibrate harmonically on a rigid slab, with imaginary modes and those under 50 cm⁻¹ raised to that, which understates the entropy of what is loosely bound.", "°C": [200, 300, 400], "rev-vdW-DF2_zero_point_change_on_adsorbing_eV": 0.02, "free_energy_of_adsorption_at_10_Pa_eV": {"rev-vdW-DF2": [-1.91, -1.65, -1.4], "r²SCAN+rVV10": [-1.97, -1.71, -1.46], "optB88-vdW": [-1.87, -1.62, -1.37], "RPBE": [-0.57, -0.31, -0.06]}, "log10_rate_constant_per_s": {"rev-vdW-DF2": [-16.5, -10.7, -6.7], "r²SCAN+rVV10": [-17.1, -11.3, -7.2], "optB88-vdW": [-16.1, -10.4, -6.5], "RPBE": [-2.2, 1.1, 3.3], "range": [14.9, 12.4, 10.5], "range_without_RPBE": [1.0, 0.9, 0.7]}}, "in_rev-vdW-DF2": {"bonded": "Ni to 3 Ni; Cl to 2 Ni; Cl to 1 Ni", "bonds_to_the_slab_Å": {"Ni1–Ni(s)": [2.31, 2.42, 2.62], "Cl2–Ni(s)": [2.32, 2.42], "Cl3–Ni(s)": [2.27]}, "own_bonds_Å": {"Ni1–Cl2": 2.18, "Ni1–Cl3": 2.13}, "bader_charge_e": -0.54, "bader_charges_e": {"Ni1": 0.39, "Cl2": -0.47, "Cl3": -0.46}, "work_function_eV": {"clean": 5.33, "with_it": 5.24}, "d_band_centre_of_the_bonded_atoms_when_clean_eV": -1.46, "moment_of_the_cell_μB": {"clean": 41.45, "with_it": 42.05}, "largest_move_of_a_slab_atom_Å": 0.14, "wavenumbers_cm-1": "48 49 75 113 160 183 190 250 341", "poses_and_their_eV_above_it_on_the_structures_mesh": [["Ni to 3 Ni; Cl to 1 Ni (×2)", -0.01], ["Ni to 3 Ni; Cl to 2 Ni; Cl to 1 Ni", 0.0], ["Ni to 3 Ni; Cl to 1 Ni; Cl to 2 Ni", 0.0], ["Ni to 3 Ni; Cl to 2 Ni; Cl to 1 Ni", 0.03]], "structure_Å": "Ni1 0.00 0.00 1.91; Cl2 -1.22 1.79 2.08; Cl3 1.58 -1.37 2.37; Ni(s) 0.85 0.81 -0.08; Ni(s) -1.70 0.75 0.07; Ni(s) -0.48 -1.39 -0.01; Ni(s) -0.44 2.92 0.08; Ni(s) 2.02 -1.37 0.14"}, "run_times": ["a search for a fragment's poses with the learned potential PET-MAD (67 atoms): 439 s on 16 vCPUs (AMD EPYC).", "relaxations with a learned potential, and not DFT (67 atoms): 18 s on one shared H100.", "rev-vdW-DF2 relaxation of a slab, 7 runs (64 to 67 atoms): 78 to 342 s each on 16 vCPUs (AMD EPYC, Intel Xeon).", "rev-vdW-DF2 single point on a slab, with a search for lower electronic states, 4 runs (64 to 67 atoms): 145 to 451 s each on 16 vCPUs (AMD EPYC, Intel Xeon).", "r²SCAN+rVV10 single point on a slab, with a search for lower electronic states, 2 runs (64 to 67 atoms): 550 to 1,562 s each on 16 vCPUs (Intel Xeon).", "optB88-vdW single point on a slab, with a search for lower electronic states, 2 runs (64 to 67 atoms): 158 to 301 s each on 16 vCPUs (AMD EPYC, Intel Xeon).", "RPBE single point on a slab, with a search for lower electronic states, 2 runs (64 to 67 atoms): 143 to 316 s each on 16 vCPUs (AMD EPYC, Intel Xeon).", "rev-vdW-DF2 force constants of an adsorbate by finite differences in the DFT code (67 atoms): 435 s on 16 vCPUs (AMD EPYC)."]}